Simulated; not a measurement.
{"formula": "BaCa2In6O12", "space_group": "P-6", "property": "effective masses", "method": {"name": "r²SCAN without spin–orbit coupling or phonons, as the bare bands' conductivity masses, averaged over each edge's carriers at 300 K", "program": "The DFT code and BoltzTraP2 26.3.1", "known_error": "We have no test on bands as narrow as its holes', whose masses depend strongly on the functional, and whose real carriers often hop as small polarons, while in our tests the electrons' masses of 12 semiconductors were 8% off HSE06's."}, "notes": ["A carrier's mass is the harmonic mean over directions.", "The distance to the next band is the least at one k-point, among the states within 0.1 eV of the edge.", "Coordinates of k are in the reciprocal axes of the conventional cell.", "The remaining notes are on the crystal's structure and ground state.", "The gap in r²SCAN is typically 20 to 30% too narrow, by our tests."], "values": {"electron_mass_mₑ": 0.28, "electron_masses_by_direction_mₑ": {"in the ab plane": 0.29, "along c": 0.26}, "electron_density_of_states_mass_mₑ": 0.28, "effective_density_of_conduction_states_at_300_K_per_cm3": 3.7e+18, "conduction_bottom_at": "Γ", "distance_to_the_next_conduction_band_eV": 1.1, "hole_mass_mₑ": 5.0, "hole_masses_by_direction_mₑ": {"in the ab plane": 4.8, "along c": 5.4}, "hole_density_of_states_mass_mₑ": 11, "effective_density_of_valence_states_at_300_K_per_cm3": 9.4e+20, "valence_top_at": "near k = (0, 0, 0.08)", "distance_to_the_next_valence_band_eV": 0.01}, "structure": {"cell": {"a": 9.907, "c": 3.249}, "sites": [["Ba", "1a", 0, 0, 0], ["Ca", "1c", "1/3", "2/3", 0], ["Ca", "1f", "2/3", "1/3", 0.5], ["In", "3j", 0.005, 0.353, 0], ["In", "3k", 0.3525, 0.3483, 0.5], ["O", "3j", 0.1126, 0.8019, 0], ["O", "3j", 0.5316, 0.3975, 0], ["O", "3k", 0.1304, 0.5285, 0.5], ["O", "3k", 0.2859, 0.1017, 0.5]], "relaxed_in": "r²SCAN", "starting_structure": "a calculated one from the Alexandria database"}, "ground_state": {"method": "r²SCAN", "program": "dft", "energy_above_hull_meV_per_atom": 0, "magnetic_order": "none"}, "run_times": {"this_property": ["r²SCAN single point with band energies, 5 runs (21 atoms, 63 k-points): from 11 s (bands at 35 k-points) to 40 s (bands at 320 k-points) on 16 vCPUs (AMD EPYC), summing to 2.5 min.", "r²SCAN single point with band energies, 2 runs (21 atoms, 63 k-points): 15 s (bands at 1 k-point) and 25 s (bands at 15 k-points) on 4 vCPUs (AMD EPYC).", "BoltzTraP2, band interpolation and Boltzmann transport (21 atoms, 14 bands, 452 irreducible k-points): 31 s on 4 vCPUs (Intel Xeon).", "Together these used 44 vCPU-minutes."]}}